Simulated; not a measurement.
{"formula": "Y6Ru5Pd", "space_group": "Immm", "property": "optical response and colour of a metal", "method": {"name": "r²SCAN", "program": "dft", "known_error": "In our tests on 21 metals, its reflectance near 633 nm missed the measured one by 4 percentage points in the median, but by 19 to 28 in copper, TiN and AuAl₂, and in an earlier test by 38 in VN."}, "notes": ["The spectrum is that of independent particles, without local fields or spin–orbit coupling. The free electrons' damping isn't calculated, but taken as 0.1 eV. The transitions between bands are smeared by 0.1 eV, and their lifetimes, which would smooth peaks and dips, are left out.", "A reflectance is a flat surface's at normal incidence, and the colour is that of its mirror reflection in daylight. They and ε are means over polarisations. The film is free-standing and has that mean ε, and the sunlight is AM1.5G. The sphere is far smaller than the wavelength, and a value for a range is a mean over photon energy. The dip is the lowest clear local minimum from 390 to 750 nm, and its place is only rough.", "The lowest plasmon is taken as the first energy at which ε₁ rises through zero with an ε₂ under 2, or under 5 if that zero is sharp. The strongest peak of energy loss can lie far higher. Over 8 eV ε₁ often grazes zero, so the plasmon can be many eV wide, and another zero could have counted. Its energy hasn't been tested against measurement."], "values": {"unscreened_plasma_energy_of_free_electrons_eV": 5.27, "least_unscreened_plasma_energy_over_polarisations_eV": 4.89, "polarisation_of_plasmon_and_onset": "along b", "lowest_plasmon_eV": 11.4, "interband_onset_eV": null, "reflectance_percent": {"450 nm": 38, "550 nm": 44, "633 nm": 51, "650 nm": 53}, "permittivity_at_633_nm": {"ε1": -3.2, "ε2": 12}, "dip_in_reflectance": {"wavelength_nm": 400, "reflectance_percent": 36}, "interband_ε2": {"0.5 eV": 60, "0.75 eV": 28, "1 eV": 18, "1.25 eV": 15, "1.5 eV": 15, "2 eV": 11, "3 eV": 9.6, "5 eV": 9.4}, "plasmonic_quality_−ε1/ε2_at_633_nm": 0.27, "colour_CIELAB": {"L*": 73, "a*": 4, "b*": 8, "C*": 9}, "sunlight_absorbed_by_an_opaque_piece_percent": 41, "daylight_through_a_10_nm_film_percent": 39, "width_of_hyperbolic_range_eV": 0.0, "absorption_of_a_small_sphere_in_water_um2_per_um3": {"400 to 700 nm": 20, "700 to 1350 nm": 7.0}, "mean_interband_ε2_from_800_to_2500_nm": 24}, "structure": {"cell": {"a": 4.818, "b": 6.83, "c": 14.421}, "sites": [["Y", "4g", 0, 0.244, 0], ["Y", "8l", 0, 0.2532, 0.3311], ["Ru", "2b", 0, 0.5, 0.5], ["Ru", "4i", 0, 0, 0.1658], ["Ru", "4j", 0.5, 0, 0.3337], ["Pd", "2c", 0.5, 0.5, 0]], "relaxed_in": "r²SCAN", "starting_structure": "a guess, made by putting other elements into a known structure and scaling its cell"}, "ground_state": {"method": "r²SCAN", "program": "dft", "energy_above_hull_meV_per_atom": 22, "magnetic_order": "none"}, "notes_on_the_results": {"notes": ["The free electrons' plasma energy is 5.27 eV (4.9 along a, 5.8 along b and 5.1 along c). The plasmon is given for light polarised along b, where the crystal conducts best. That polarisation's ε₁ first rises through zero at 2.33 eV, but with an ε₂ of 10 that is too damped to count as a plasmon. The lowest zero that is sharp, or has little loss, is the plasmon at 11.40 eV.", "Up to 8 eV, the mean ε₂ of the transitions between bands has local peaks of 15 at 3.9 eV and 8.0 at 6.5 eV. For light polarised along b, the ε₂ of the transitions between bands is already over 1 at 0.3 eV, the lowest energy that is looked at, so no onset is given. A clear window, in which it stays under 1 just above the plasmon, is looked for only where the plasmon lies under 5 eV.", "At 633 nm, depending on the polarisation, it reflects 52% along a, 53% along b and 50% along c, a contrast of 3 points.", "Between 0.5 and 5 eV, a small sphere of it in water absorbs with its most prominent peak at 2.72 eV, where its cross-section for each volume is 22 μm² per μm³ and ε is 1.6 + 10i for the polarisation that absorbs most. By 5 eV that cross-section has risen further, to 57. The sphere's plasmon needs ε₁ near −3.5 and a small ε₂.", "From 4.08 eV to 4.28 eV, ε₁ is negative for one polarisation and positive for another. But to count as hyperbolic it has to be larger in size than ε₂ in both, and no such range is 0.05 eV wide. Within that stretch it comes nearest at 4.14 eV, where ε is 0.44 + 14i along a, −0.51 + 15i along b and 0.38 + 15i along c."]}, "run_times": {"this_property": ["r²SCAN single point with independent-particle optics (12 atoms, 243 k-points, 213 bands, k·p interpolation between the k-points): 3.6 min on 4 vCPUs (AMD EPYC)."]}}